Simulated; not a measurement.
{"formula": "RuB", "space_group": "P6_3/mmc", "property": "relaxed structure and formation energy", "method": {"name": "r²SCAN", "program": "dft", "known_error": "On alloys and other crystals with few anions or none in our tests, it missed measured formation enthalpies by 0.05 eV per atom and volumes by 1.5% on average. Its competing phases and elements may have used any of our builds. Put on one zero, their energies agreed within 0.13 meV per atom in nine of ten, but about one magnetic run in fifty ended in another state."}, "notes": ["A learned potential took the relaxation's first steps, and DFT finished it. No distortion of lower symmetry was looked for, except any that an order of spins or orbitals brings, so the crystal may be unstable against one.", "The hull is built from a list of measured and predicted phases of these elements, in the same method. Most of those were relaxed by a learned potential and then loosely by DFT, which in a few left the potential's cell as it was.", "In our tests the cohesive energies of 22 transition metals missed by 0.4 eV per atom on average, and a compound carries its elements' errors in proportion.", "The states at the Fermi level are averaged over about 0.1 eV.", "The formation energy is relative to hcp Ru and α-rhombohedral B."], "structure": {"cell": {"a": 2.854, "c": 5.745}, "sites": [["Ru", "2a", 0, 0, 0], ["B", "2c", "1/3", "2/3", 0.25]], "relaxed_in": "r²SCAN", "before_relaxation": {"source": "a calculated one from the Alexandria database", "space_group": "P6_3/mmc", "cell": {"a": 2.873, "c": 5.777}, "sites": [["Ru", "2a", 0, 0, 0], ["B", "2c", "1/3", "2/3", 0.25]]}}, "values": {"formation_energy_eV_per_atom": -0.287, "energy_above_hull_meV_per_atom": 69, "cohesive_energy_eV_per_atom": 6.53, "band_gap_eV": 0.0, "states_at_fermi_level_per_eV_per_atom": 0.24, "unenhanced_sommerfeld_coefficient_mJ_per_K2_per_mol_of_atoms": 0.56, "density_g_per_cm3": 9.17, "volume_Å3_per_atom": 10.13, "magnetic_order": "none", "dimensions_of_bonding": 3, "is_polar": false, "nearest_neighbours_Å": {"Ru–B": 2.19}, "neighbours": {"Ru": "6 B at 2.19 Å and 8 Ru (6 at 2.85 and 2 at 2.87 Å) [RuB₆ octahedron, angles 82 to 98°]", "B": "6 Ru at 2.19 Å"}, "lowest_mixture_of_other_formulas": [{"formula": "Ru2B3", "space_group": "P6_3/mmc", "share_of_atoms": 0.833, "formation_energy_eV_per_atom": -0.357, "structure_is_from": "the Materials Project"}, {"formula": "Ru", "share_of_atoms": 0.167}], "energy_above_that_mixture_meV_per_atom": 10}, "notes_on_the_results": {"notes": ["The crystal lies 69 meV per atom above another structure of this formula, one built by analogy with a form of OsB, in space group P-6m2. That structure has a formation energy of −0.356 eV per atom and 10.1 Å³ per atom, and is listed with 2 atoms in its primitive cell. On its own mesh of k-points, that structure's gap is zero in r²SCAN.", "No lower state came from starting with parallel spins."]}, "run_times": {"relaxation_and_ground_state": ["The learned potential PET-MAD, first guess at the structure, which DFT may not use (4 atoms): 10 s on 4 vCPUs (AMD EPYC).", "r²SCAN single point, 4 runs (4 atoms): from 5 s (256 k-points, spin-polarised) to 7 s (864 k-points, spin-polarised, light settings) on 4 vCPUs (AMD EPYC), summing to 25 s.", "r²SCAN relaxation (4 atoms, 1,183 k-points, 5 steps): 7 s on 4 vCPUs (AMD EPYC).", "r²SCAN relaxation (4 atoms, 6,348 k-points, 6 steps): 7 s on 16 vCPUs (AMD EPYC).", "r²SCAN single point with band energies (4 atoms, 1,372 k-points, bands at 412 k-points): 7 s on 4 vCPUs (AMD EPYC).", "Together these used 5.1 vCPU-minutes."]}}